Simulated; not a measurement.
{"formula": "BaNd2ZnO5", "space_group": "I4/mcm", "property": "relaxed structure and ground state", "method": {"name": "r²SCAN", "program": "our DFT code", "in_general": "The crystal is relaxed with density functional theory in our DFT code, a plane-wave PAW code, using r²SCAN, a meta-GGA functional, with spin. DFT starts from a learned potential's guess (PET-MAD or PET-OMat) where that lies near the starting structure, and from the starting structure too where the guess goes far. A few collinear magnetic orders are tried wherever a moment survives, and the relaxation keeps the starting symmetry unless such an order lowers it. All this is at 0 K, for perfectly ordered crystals, without zero-point energy, spin–orbit coupling, a Hubbard U or long-range dispersion forces.", "caveats": ["Holding 4f in the core leaves false steps in formation energy. Beyond La's own error against measurement, our sesquioxides in plain r²SCAN are bound too weakly by 0.4 eV for each Pr, 0.25 for Nd and 0.1 for Sm, and too strongly by up to 0.1 for Tb to Er and 0.2 for Tm.", "The steps are smaller in alloys. The energy above competing phases mostly cancels these steps. A frozen 4f shell overstates the lanthanides' contraction. In our r²SCAN tests against measured cells, insulators' volumes were typically 2% too large with Pr or Nd and 1 to 2% too small with Dy to Tm, against 0.5% too large with Y, La or Lu.", "Our PAW files hold the 4f electrons of Nd in the core, as those of a trivalent ion, so its 4f moments and levels are left out unless a method treats that shell by name."]}, "notes": ["Nd is calculated as trivalent, with its 4f electrons held in the core, so their moment and levels are left out. Its PAW file is pslibrary's, regenerated by Quantum ESPRESSO 7.5's atomic code with an added f projector that was set by agreement with VASP.", "Holding 4f in the core leaves false steps in formation energy. Beyond La's own error against measurement, our sesquioxides in plain r²SCAN are bound too weakly by 0.4 eV for each Pr, 0.25 for Nd and 0.1 for Sm, and too strongly by up to 0.1 for Tb to Er and 0.2 for Tm. Gd's and Lu's, with 4f in the valence, are 0.15 and 0.2 too weak on that scale. The steps are smaller in alloys. The energy above competing phases mostly cancels these steps. A frozen 4f shell overstates the lanthanides' contraction. In our r²SCAN tests against measured cells, insulators' volumes were typically 2% too large with Pr or Nd and 1 to 2% too small with Dy to Tm, against 0.5% too large with Y, La or Lu."], "structure": {"cell": {"a": 6.771, "c": 11.561}, "sites": [["Ba", "4a", 0, 0, 0.25], ["Nd", "8h", 0.1726, 0.6726, 0], ["Zn", "4b", 0, 0.5, 0.25], ["O", "4c", 0, 0, 0], ["O", "16l", 0.1442, 0.6442, 0.3687]], "relaxed_in": "r²SCAN", "starting_structure": "a measured one from the Crystallography Open Database", "before_relaxation": {"space_group": "I4/mcm", "cell": {"a": 6.775, "c": 11.548}, "sites": [["Ba", "4a", 0, 0, 0.25], ["Nd", "8h", 0.174, 0.674, 0], ["Zn", "4b", 0, 0.5, 0.25], ["O", "4c", 0, 0, 0], ["O", "16l", 0.146, 0.646, 0.369]]}}, "values": {"volume_Å3_per_atom": 14.72, "density_g_per_cm3": 7.16, "formation_energy_eV_per_atom": -3.039, "band_gap_eV": 3.5, "least_direct_gap_eV": 3.73, "magnetic_order_without_4f_moments": "none"}, "measured": ["Measured at an unlisted temperature: a = 6.775 Å and c = 11.548 Å (Müller-Buschbaum and Sonne, Journal of the Less Common Metals, 1990; COD 2002509). The relaxed volume is the same. In the measured cell, the relaxed fractional coordinates put every atom within 0.02 Å of its measured place."], "notes_on_the_results": {"notes": ["Relaxed BaNd₂ZnO₅: space group I4/mcm, 18 atoms in the primitive cell, 14.72 Å³ per atom, 7.16 g/cm³", "Neighbours: Ba has 10 O (2 at 2.89 and 8 at 2.94 Å). Nd has 8 O (2 at 2.32, 2 at 2.51 and 4 at 2.63 Å). Zn has 4 O at 1.95 Å [ZnO₄ tetrahedron, angles 90 to 120°]. O1 has 4 Nd at 2.51 Å and 2 Ba at 2.89 Å. O2 has 1 Zn at 1.95 Å, 3 Nd (1 at 2.32 and 2 at 2.63 Å) and 2 Ba at 2.94 Å. The shortest Nd–Nd distance is 3.31 Å, Nd–Zn 3.33 Å, Ba–Zn 3.39 Å and Ba–Nd 3.83 Å.", "Formation energy: −3.039 eV per atom, from bcc Ba (space group Im-3m), double hcp Nd (space group P6_3/mmc), hcp Zn (space group P6_3/mmc) and O₂ molecules.", "Magnetism: no moments survive from a start with parallel spins. Nd's 4f moment is left out, since its 4f electrons are held in the core.", "Band gap (r²SCAN): 3.50 eV, indirect, from Γ to the zone-boundary point k = (0, 0, 1). The least direct gap is 3.73 eV, at the zone-boundary point k = (0, 0, 1). Here k is in the reciprocal axes of the conventional cell."]}, "run_times": {"this_calculation": ["The learned potential PET-OMat, first guess at the structure, which DFT may not use (18 atoms): 9 s on 4 vCPUs (AMD EPYC).", "Our DFT code, r²SCAN single point, 2 runs (18 atoms): 10 s (144 k-points) and 11 s (32 k-points, spin-polarised) on 4 vCPUs (AMD EPYC).", "Our DFT code, r²SCAN relaxation (18 atoms, 32 k-points, 5 steps): 8 s on 4 vCPUs (AMD EPYC).", "Our DFT code, r²SCAN single point with band energies, 2 runs (18 atoms, 32 k-points): 8 s (bands at 7 k-points) and 10 s (bands at 42 k-points) on 4 vCPUs (AMD EPYC).", "Together these used 3.7 vCPU-minutes."]}}